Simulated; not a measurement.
{"formula": "Zn3O(SO4)2", "space_group": "Cmcm", "property": "dielectric response", "method": {"name": "r²SCAN perturbation theory, at 0 K", "program": "dft", "known_error": "In our tests against measurements, in r²SCAN, electronic permittivities of main-group and closed-shell compounds were typically 4% too high (65 crystals)."}, "notes": ["The indices and the reflectance, at normal incidence, hold well below the gap and above the vibrations, and the polarisability is by Clausius and Mossotti's relation. A single permittivity is a mean over directions, and the single index and the reflectance follow from the mean electronic permittivity. The principal indices are listed lowest first, and the birefringence is their spread.", "Tensors have x along a and y in the plane of a and b, and a Born tensor is that of the atom at its site's listed position, with a row for each direction of the field. An element's sites are numbered in the structure's order.", "The listed frequencies are harmonic, at Γ and transverse, with each degenerate set given once, and a negative one is imaginary. Stability away from Γ wasn't calculated.", "The remaining notes are on the crystal's structure and ground state.", "The gap in r²SCAN is typically 20 to 30% too narrow, by our tests."], "structure": {"cell": {"a": 14.119, "b": 7.375, "c": 6.653}, "sites": [["Zn", "4a", 0, 0, 0], ["Zn", "8g", 0.121, 0.2591, 0.25], ["S", "8g", 0.1463, 0.6956, 0.25], ["O", "4c", 0, 0.1257, 0.25], ["O", "8g", 0.0996, 0.5176, 0.25], ["O", "8g", 0.2492, 0.6677, 0.25], ["O", "16h", 0.1158, 0.2001, 0.5702]], "relaxed_in": "r²SCAN", "starting_structure": "a calculated one from the Materials Cloud three-dimensional crystals database, as copied in the data set Massive Atomic Diversity"}, "values": {"static_permittivity": null, "electronic_permittivity": 2.8, "ionic_permittivity": null, "refractive_index": 1.67, "principal_refractive_indices": [1.667, 1.67, 1.687], "birefringence": 0.02, "reflectance_below_the_gap": 0.064, "electronic_polarisability_Å3_per_formula_unit": 15.5, "static_permittivity_tensor": null, "electronic_permittivity_tensor": [[2.79, 0, 0], [0, 2.78, 0], [0, 0, 2.85]], "born_charges_e": [{"site": "Zn1", "mean": 2.32, "tensor": [[2.21, 0, 0], [0, 2.45, 0.13], [0, -0.17, 2.29]]}, {"site": "Zn2", "mean": 2.39, "tensor": [[2.43, 0.11, 0], [0.07, 2.21, 0], [0, 0, 2.52]]}, {"site": "S", "mean": 3.77, "tensor": [[3.68, -0.46, 0], [0.45, 3.76, 0], [0, 0, 3.88]]}, {"site": "O1", "mean": -1.79, "tensor": [[-1.87, 0, 0], [0, -1.6, 0], [0, 0, -1.88]]}, {"site": "O2", "mean": -1.52, "tensor": [[-1.06, -0.3, 0], [-0.56, -2.6, 0], [0, 0, -0.89]]}, {"site": "O3", "mean": -1.54, "tensor": [[-2.76, 0.11, 0], [-0.15, -0.91, 0], [0, 0, -0.94]]}, {"site": "O4", "mean": -1.68, "tensor": [[-1.23, -0.5, -0.42], [-0.37, -1.44, -0.54], [-0.45, -0.61, -2.38]]}], "infrared_active_frequencies_cm-1": [38, 66, 97, 98, 133, 138, 141, 164, 164, 195, 214, 245, 246, 262, 280, 318, 393, 474, 480, 510, 517, 579, 605, 613, 646, 651, 652, 1016, 1018, 1064, 1139, 1155, 1197, 1204], "permittivity_that_each_adds": null, "other_optical_frequencies_cm-1": [-39, -21, 50, 62, 86, 94, 100, 103, 105, 121, 123, 126, 144, 155, 155, 199, 205, 225, 233, 235, 245, 278, 291, 395, 405, 419, 445, 482, 495, 506, 569, 586, 587, 606, 610, 621, 638, 653, 1015, 1029, 1050, 1070, 1097, 1126, 1147, 1179, 1184], "highest_polar_longitudinal_frequency_cm-1": 1290}, "ground_state": {"method": "r²SCAN", "program": "dft", "energy_above_hull_meV_per_atom": 7, "magnetic_order": "none"}, "notes_on_the_results": {"notes": ["The static permittivity is too unsure to count as a result. A vibration at Γ is imaginary, at 39i cm⁻¹, so in r²SCAN the crystal would distort, unless zero-point motion or heat holds it. The ions' response holds only at a minimum. Moving the atoms along the vibration at 39i cm⁻¹ would lower the space group to C2/c. As calculated, the static permittivity would be 7.71 along a, 7.09 along b and 13.4 along c, with a mean of 9.38.", "The lowest optical vibration's kinetic energy is 99% O, and the highest one's 61% O and 39% S.", "By site, the lowest vibration's kinetic energy is 42% O4, 34% O2 and 23% O3.", "The structure's symmetry forbids piezoelectricity."]}, "run_times": {"this_property": ["r²SCAN DFPT Γ-point phonons, permittivity and Born charges with their ground state (28 atoms, 36 k-points, further k-points of its own for the field's response): 87 s on 16 vCPUs (AMD EPYC)."]}}